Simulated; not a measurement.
{"series": "CH2C(O)CCHCHC* + O* → CHC(O)CCHCHC* + OH*, on the clean faces of conductors", "what_changes": "the face", "about": "These values are gathered from the members' own records, and the series may have further members that aren't given here. A pair of members is compared in the methods that have both. The methods disagree on it if two put it in opposite orders, each by more than any stated margin, and it's otherwise too close to tell if one is within that margin. Signs are counted likewise. A percentage is null where the mean size is within the margin. Agreement between methods doesn't show that they're right.", "quantities": [{"quantity": "the reaction's energy, in eV", "methods_and_checks": ["Plane-wave PAW DFT. rev-vdW-DF2 made the structures and vibrations, from starts that learned potentials proposed, and r²SCAN+rVV10, optB88-vdW and RPBE are single points on those structures. optB88-vdW is close kin to rev-vdW-DF2, so their agreement shows little, and RPBE has no dispersion, so it binds large fragments too weakly. A star marks what is adsorbed. Each fragment is alone in its cell on a clean face, where a film that grows is crowded and rough. Energies are electronic, with no zero-point energy unless they say so. Against 9 binding energies of H, O and small molecules on Ru, Rh and Ir, derived from measurements, the mean absolute error was 0.33 eV (29% of the mean size) in rev-vdW-DF2, 0.49 (43%) in r²SCAN+rVV10, 0.33 (29%) in optB88-vdW and 0.29 (25%) in RPBE. In rev-vdW-DF2, all of them were too strong. RPBE's error is mostly that of NH₃ and two alkanes, which it binds too weakly or not at all. In rev-vdW-DF2, 7 differences between them of over 0.2 eV (0.61 on average) were 25% off, and 100% had the right sign. So rev-vdW-DF2 missed our pass mark (0.2 eV and 25%, with differences under 50% off and 85% right in sign). Trends between faces are barely tested. No measured case had a halogen, a precursor or a large ligand, or was on Mo or a compound."], "members": [{"member": "Pt(111)", "rev-vdW-DF2": -0.03, "r²SCAN+rVV10": 0.09, "optB88-vdW": -0.08, "RPBE": -0.2}, {"member": "Rh(211)", "rev-vdW-DF2": -0.11, "r²SCAN+rVV10": -0.25, "optB88-vdW": -0.01, "RPBE": 0.04}], "agreement": {"margin": 0.05, "all methods but RPBE": {"on_each_member's_sign": {"agree": 0, "disagree": 1, "too_close_to_tell": 1}, "on_each_pair's_order": {"agree": 0, "disagree": 1}}, "all methods": {"on_each_member's_sign": {"agree": 0, "disagree": 1, "too_close_to_tell": 1}, "on_each_pair's_order": {"agree": 0, "disagree": 1}}, "r²SCAN+rVV10 against rev-vdW-DF2": {"on_each_member's_sign": {"agree": 1, "disagree": 0, "too_close_to_tell": 1}, "on_each_pair's_order": {"agree": 1, "disagree": 0}, "mean_difference": -0.01, "mean_absolute_difference_as_percent_of_the_mean_size": 185.7, "mean_absolute_difference_in_changes_between_members_as_percent_of_their_mean_size": 325.0}, "optB88-vdW against rev-vdW-DF2": {"on_each_member's_sign": {"agree": 0, "disagree": 0, "too_close_to_tell": 2}, "on_each_pair's_order": {"agree": 0, "disagree": 1}, "mean_difference": 0.025, "mean_absolute_difference_as_percent_of_the_mean_size": 107.1, "mean_absolute_difference_in_changes_between_members_as_percent_of_their_mean_size": 187.5}, "RPBE against rev-vdW-DF2": {"on_each_member's_sign": {"agree": 0, "disagree": 0, "too_close_to_tell": 2}, "on_each_pair's_order": {"agree": 0, "disagree": 1}, "mean_difference": -0.01, "mean_absolute_difference_as_percent_of_the_mean_size": 228.6, "mean_absolute_difference_in_changes_between_members_as_percent_of_their_mean_size": 400.0}}}, {"quantity": "the barrier, as the rise from the reactants to the highest of them, the top and the products, in eV", "methods_and_checks": ["Plane-wave PAW DFT. rev-vdW-DF2 made the structures and vibrations, from starts that learned potentials proposed, and r²SCAN+rVV10, optB88-vdW and RPBE are single points on those structures. optB88-vdW is close kin to rev-vdW-DF2, so their agreement shows little, and RPBE has no dispersion, so it binds large fragments too weakly. A star marks what is adsorbed. Each fragment is alone in its cell on a clean face, where a film that grows is crowded and rough. Energies are electronic, with no zero-point energy unless they say so. Against 15 barriers of small molecules on Ru, Rh, Ir and NiAl, derived from measurements (three are those of functionals that match molecular beams, one of them RPBE), the mean absolute error was 0.41 eV (46% of the mean size) in rev-vdW-DF2, 0.50 (55%) in r²SCAN+rVV10, 0.35 (39%) in optB88-vdW and 0.16 (18%) in RPBE. On average rev-vdW-DF2 put the 7 from the gas 0.56 eV (77%) too low, the 5 splittings on the surface 0.29 eV (31%) too low and the 3 recombinations 0.28 eV (22%) too high. In rev-vdW-DF2, 29 differences between them of over 0.2 eV (0.87 on average) were 58% off, and 86% had the right sign. So rev-vdW-DF2 missed our pass mark (0.2 eV and 25%, with differences under 50% off and 85% right in sign). RPBE met it. Trends between faces are barely tested. No measured case had a halogen, a precursor or a large ligand, or was on Mo or a silicide."], "members": [{"member": "Pt(111)", "rev-vdW-DF2": 1.25, "r²SCAN+rVV10": 1.52, "optB88-vdW": 1.2, "RPBE": 1.1}, {"member": "Rh(211)", "rev-vdW-DF2": 1.32, "r²SCAN+rVV10": 1.38, "optB88-vdW": 1.4, "RPBE": 1.45}], "agreement": {"margin": 0.05, "all methods but RPBE": {"on_each_member's_sign": {"agree": 2, "disagree": 0}, "on_each_pair's_order": {"agree": 0, "disagree": 1}}, "all methods": {"on_each_member's_sign": {"agree": 2, "disagree": 0}, "on_each_pair's_order": {"agree": 0, "disagree": 1}}, "r²SCAN+rVV10 against rev-vdW-DF2": {"on_each_member's_sign": {"agree": 2, "disagree": 0}, "on_each_pair's_order": {"agree": 0, "disagree": 1}, "mean_difference": 0.165, "mean_absolute_difference_as_percent_of_the_mean_size": 12.8, "mean_absolute_difference_in_changes_between_members_as_percent_of_their_mean_size": 300.0}, "optB88-vdW against rev-vdW-DF2": {"on_each_member's_sign": {"agree": 2, "disagree": 0}, "on_each_pair's_order": {"agree": 1, "disagree": 0}, "mean_difference": 0.015, "mean_absolute_difference_as_percent_of_the_mean_size": 5.1, "mean_absolute_difference_in_changes_between_members_as_percent_of_their_mean_size": 185.7}, "RPBE against rev-vdW-DF2": {"on_each_member's_sign": {"agree": 2, "disagree": 0}, "on_each_pair's_order": {"agree": 1, "disagree": 0}, "mean_difference": -0.01, "mean_absolute_difference_as_percent_of_the_mean_size": 10.9, "mean_absolute_difference_in_changes_between_members_as_percent_of_their_mean_size": 400.0}}}]}